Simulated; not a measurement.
{"formula": "YPd3", "space_group": "Pm-3m", "property": "shifts of the vibrations at Γ with pressure", "method": {"name": "harmonic modes at Γ, from force constants by perturbation theory in r²SCAN, in cells with 2% less and more volume, with the shape and atoms relaxed", "program": "The DFT code, with our own scripts for the modes and their slopes", "known_error": "In our only test on a metal, Sb, the slope was nearly twice the measured one, while in 14 insulators without moments, half of 62 measured slopes, all under 10 cm⁻¹ per GPa, were met within 0.4."}, "notes": ["A Grüneisen parameter is −d ln ν/d ln V, and a slope is that times the frequency over the bulk modulus, both at zero pressure and 0 K.", "In our tests, two codes' Grüneisen parameters differed by up to 0.15 for lines above 170 cm⁻¹, and mostly by up to 0.4 for those from 90 to 150, and none under 90 was compared. For a line near 90 cm⁻¹ that pressure softens fast, they were −5.9 and −4.4.", "In our tests on 20 non-magnetic metals in r²SCAN, 1.5 times the k-points along each axis changed the highest line's Grüneisen parameter by 3% or less in 18, and by 10 and 14% in the other two.", "The k-points can move a metal's low modes far: in our tests a denser mesh raised one by half in one metal, and made a large imaginary one real in another."], "caution": "Some of these results are doubtful; see the notes after them.", "values": {"highest_mode_slope_cm-1_per_GPa": 3.3, "highest_mode_gruneisen_parameter": 2.47, "least_gruneisen_parameter_of_modes_from_50_cm-1": 2.2, "modes": [{"frequency_cm-1": 120, "symmetry": "T1u", "allowed_in": "infrared", "gruneisen_parameter": 2.5, "slope_cm-1_per_GPa": 2.2, "kinetic_energy_and_motion": "Pd 66%, Y 34%"}, {"frequency_cm-1": 129, "symmetry": "T2u", "allowed_in": "neither Raman nor infrared", "gruneisen_parameter": 2.2, "slope_cm-1_per_GPa": 2.0, "kinetic_energy_and_motion": "Pd 100%"}, {"frequency_cm-1": 182, "symmetry": "T1u", "allowed_in": "infrared", "gruneisen_parameter": 2.47, "slope_cm-1_per_GPa": 3.3, "kinetic_energy_and_motion": "Pd 56%, Y 44%"}], "bulk_modulus_GPa": 137}, "structure": {"cell": {"a": 4.095}, "sites": [["Y", "1a", 0, 0, 0], ["Pd", "3c", 0, 0.5, 0.5]], "relaxed_in": "r²SCAN", "starting_structure": "a measured one from the Crystallography Open Database"}, "ground_state": {"method": "r²SCAN", "program": "dft", "energy_above_hull_meV_per_atom": 0, "magnetic_order": "none"}, "notes_on_the_results": {"notes": ["If it's really a metal, free electrons largely hide the infrared lines.", "A separate calculation of its harmonic spectrum, by frozen waves, found no imaginary mode at its own wavevectors."]}, "run_times": {"this_property": ["r²SCAN relaxation in a fixed cell, 3 runs (4 atoms, 3,456 k-points, 1 step): 11 s each on 4 vCPUs (AMD EPYC), summing to 33 s.", "r²SCAN DFPT Γ-point phonons with their ground state, 3 runs (4 atoms, 3,456 k-points): 2.4 to 3.4 min each on 16 vCPUs (AMD EPYC), summing to 8.7 min.", "Together these used 2.3 vCPU-hours."]}}